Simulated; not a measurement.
{"formula": "Ti5N3H2", "space_group": "R-3m", "property": "orbital make-up of the electronic states", "method": {"name": "r²SCAN, with Löwdin's projections of the states", "program": "our DFT code", "known_error": "In our tests on 61 crystals, our DFT code and VASP agreed within 0.05 eV on a centre and 1 point on a share nine times in ten, but another choice of orbitals often changes a share by 10 to 60% of itself, and typically moves a centre by 0.1 eV, or by 0.3 for an early metal's d and 0.7 for a metal's p."}, "notes": ["Our DFT code projects the states on free atoms' orbitals, made orthogonal by Löwdin's method, and our own script averages over energy, so counts and shares are approximate.", "A shell's centre is the mean energy of the middle 80% of its filled states, over all its element's atoms, and its marks are the means around their 10% and 90% points. Its count includes its share of the bonds, so a formally empty shell has one too.", "What a shell has below the lowest energy that is counted, as in the 2s bands of N, O and F, is left out, so its count can be short.", "Energies are from the Fermi level, and states are counted down to −12 eV. A shell may have gaps between its marks, so its centre is a mean and needn't be a level. Weight in a distant band can pull a mark far out, and the centre too.", "Densities of states are of both spins, and are converged to about 5%, except beside narrow peaks and in dips. Those at the Fermi level are averaged over about 0.1 eV, so beside a steep edge they take in its tail.", "The rest of the states lies in shells that aren't named, such as most elements' outer s, or in no orbital, as between the atoms. Most metals' empty p shells aren't projected on, so their neighbours' counts and shares take in part of that weight."], "structure": {"cell": {"a": 2.989, "c": 36.348}, "sites": [["Ti", "3a", 0, 0, 0], ["Ti", "6c", 0, 0, 0.1983], ["Ti", "6c", 0, 0, 0.3986], ["N", "3b", 0, 0, 0.5], ["N", "6c", 0, 0, 0.2995], ["H", "6c", 0, 0, 0.0997]], "relaxed_in": "r²SCAN", "starting_structure": "a calculated one, made by putting other elements into a structure from the Materials Project or the Crystallography Open Database and relaxing it with the learned potential PET-OMat"}, "values": {"filled_shells": {"Ti 3d": {"electrons_per_atom": 2.7, "centre_eV": -2.77, "lower_mark_eV": -6.4, "upper_mark_eV": -0.3}, "N 2p": {"electrons_per_atom": 4.2, "centre_eV": -5.5, "lower_mark_eV": -7.0, "upper_mark_eV": -4.4}, "H 1s": {"electrons_per_atom": 1.2, "centre_eV": -6.58, "lower_mark_eV": -8.1, "upper_mark_eV": -5.0}}, "states_at_the_fermi_level_per_eV_per_atom": 0.47, "mean_states_per_eV_per_atom_in_ranges_from_the_fermi_level": {"−1.5 to 0 eV": 0.48, "−0.3 to 0 eV": 0.48, "0 to 0.3 eV": 0.44, "0 to 1.5 eV": 0.49}, "shares_at_the_fermi_level_percent": {"Ti 3d": 88, "N 2p": 8, "the rest": 4}, "states_at_the_fermi_level_per_eV_per_atom_of_its_element": {"Ti 3d": 0.83, "N 2p": 0.12, "H 1s": 0.006}}, "ground_state": {"method": "r²SCAN", "program": "our DFT code", "energy_above_hull_meV_per_atom": 59, "magnetic_order": "none"}, "notes_on_the_results": {"notes": ["Within 1.5 eV of the Fermi level the density of states, per eV and atom and averaged over about 0.1 eV, is highest (0.78) at the upper end of that range. Within 1.5 eV of the Fermi level it is lowest (0.29) at −1.20 eV."]}, "run_times": {"this_property": ["Our DFT code, r²SCAN single point with density of states (10 atoms, 14×14×14 k-mesh, 25×25×25 k-mesh for the density of states): 36 s on 16 vCPUs (Intel Xeon)."]}}